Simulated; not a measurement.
{"formula": "MgIn2IrO6", "space_group": "R3", "property": "band gap", "method": {"name": "HSE06, without phonons or spin–orbit coupling", "program": "The DFT code (and the DFT code for the ground state's spin–orbit coupling)", "known_error": "In our one test on a magnet of a 4d or 5d metal HSE06's gap was about 2 eV wider than the measured one, and in 44 magnetic insulators of 3d metals it missed by 0.7 eV on average."}, "notes": ["Whether the gap is direct is judged in the zone of the magnetic cell, which is twice as large as the crystal's primitive cell and folds its bands.", "HSE06 with spin–orbit coupling isn't set up here for magnets.", "Spin–orbit coupling, which is left out, may change this gap.", "An atomic sphere holds only a third to three quarters of a 4d or 5d ion's spin.", "The remaining notes are on the crystal's structure and ground state.", "The ground state's two gaps alone don't show whether spin–orbit coupling has inverted the bands.", "The magnetic orders were compared without spin–orbit coupling, which is strong on Ir, and can change which is lowest.", "r²SCAN can choose the wrong magnetic order, or give one to a crystal that really has none."], "caution": "Some of these results are doubtful; see the notes after them.", "structure": {"cell": {"a": 5.352, "c": 14.024}, "sites": [["Mg", "3a", 0, 0, 0], ["In", "3a", 0, 0, 0.2147], ["In", "3a", 0, 0, 0.7204], ["Ir", "3a", 0, 0, 0.5092], ["O", "9b", 0.0124, 0.3804, 0.7693], ["O", "9b", 0.0233, 0.7189, 0.6002]], "relaxed_in": "r²SCAN", "starting_structure": "a calculated one from the Alexandria database"}, "values": {"band_gap_eV": 1.53, "gap_type": "indirect", "least_direct_gap_eV": 1.65, "band_gap_with_spin_orbit_eV": null, "sizes_of_the_largest_moments_within_atomic_spheres_μB": {"Ir": 0.53}}, "ground_state": {"method": "r²SCAN", "program": "The DFT code, and the DFT code for spin–orbit coupling, in r²SCAN's locally collinear form", "energy_above_hull_meV_per_atom": 98, "band_gap_eV": 0.24, "band_gap_with_spin_orbit_eV": 0.51, "magnetic_order": "antiferromagnetic"}, "notes_on_the_results": {"notes": ["HSE06 can hold up moments and open a false gap in a compound of a 4d or 5d metal that is really a metal, as many ruthenates and molybdates are.", "The remaining notes are on the crystal's structure and ground state.", "A distortion to a lower symmetry strains the crystal by up to 1.0% and shifts atoms by up to 0.03 Å, which is averaged out in the structure that is given.", "Spin–orbit coupling takes the ground state's largest spin moment from 0.48 to 0.11 μB.", "The two runs' gaps are 0.51 eV with the coupling and 0.26 eV without it. The gap with the coupling is given as it stands, so its difference from the ground state's own gap includes the change of PAW data. With the coupling, single spins ended up to 49° from their starting order and axis, so its changes include that.", "With spin–orbit coupling, Ir's spin density can point many ways within each atom, and r²SCAN has no unique form for that. The run with it takes the locally collinear form, which follows the spin's direction at each point. The gap and Ir's spin can depend strongly on that choice, and on the code. The projected form, which is the DFT code's default and takes only the spin along one axis, tends to give narrower gaps, and the multicollinear form wider ones. None is known to be the most accurate."]}, "run_times": {"this_property": ["HSE06 single point with band energies, 2 runs (20 atoms, 32 k-points, spin-polarised): 65 s (bands at 3 k-points) and 75 s (bands at 14 k-points) on 16 vCPUs (AMD EPYC)."]}}